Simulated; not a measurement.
{"material": "amorphous Al₇₆Si₂₄ oxynitride with 20% N", "family": "silicate glasses and oxynitrides", "design": {"base": "Al", "second": "Si", "second_percent": 24, "third": null, "third_percent": 0, "fourth": null, "fourth_percent": 0, "nitrogen": 20}, "nominal_atomic_percent": {"Al": 30.74, "N": 11.91, "O": 47.65, "Si": 9.71}, "method": "The learned potential PET-MAD-S 1.6 cooled 6 melts of about 101 atoms (starting temperature 3400 to 4100 K) at 74 to 90 K/ps, with its pressure corrected to DFT's, to 45% of their starting temperature, and then to 300 K in a few ps. r²SCAN+rVV10 then relaxed each glass's atoms and volume at 0 K. Springs kept the hot anions from pairing. So fast a quench leaves more disorder than a real glass has, and the composition may really crystallise or unmix. VASP then calculated the cells in r²SCAN+rVV10 at one k-point, without spin. A cell counts as relaxed if no force is over 0.15 eV/Å. A learned potential proposes how the ions follow a strain or a field, and directions in which it slides are pinned. That can leave one cell's modulus a fifth too high. The moduli are Voigt's averages, an upper bound. Neighbours are counted within 1.32 times the cation's usual distance to its three nearest anions, and their means are over the cations. The mean bond length averages each kind of bond's median. The formation energy is from the elements' crystals and molecules, whose runs had their own cutoff and k-meshes, with no correction. The electrons' responses are plain r²SCAN's. The spectrum is of independent electrons on a finer mesh, with the empty bands raised by HSE06's shift. Tauc's line is fitted where α is 30,000 to 200,000 per cm, and no gap is given where it ends well below the cells' lowest transitions. The index is at 633 nm, from ε∞ in a finite field, with that spectrum's dispersion.", "check_against_measurements": {"summary": "Against measurements on dense films and bulk glasses of oxides and oxynitrides, this method's mean error, and its root-mean-square error in a change, were: density 1% low and 5% (45 cases); Young's modulus 18% low and 21% (29 cases); index 1% high and 3% (34 cases); dielectric constant κ 3% low and 37% (76 cases); Tauc gap 13% low and 23% (31 cases, and 1 with no value). Over amorphous materials of all sorts, they were 1% high and 2% for 50 bond lengths, and 1% high and 13% for 53 coordination numbers. No formation energy or thermal conductivity was compared.", "properties": {"density": {"bar": "met", "least_change_taken_as_resolved": "12%"}, "Young's modulus": {"bar": "missed, with an error in a change of 21% (23% among films), against a bar of 11% and 64% for predicting no change", "least_change_taken_as_resolved": "26%"}, "refractive index": {"bar": "missed, with an error in a change of 4.1% among films, against a bar of 3.5% and 19% for predicting no change", "least_change_taken_as_resolved": "7%"}, "dielectric constant κ": {"bar": "missed, with an error in a change of 37% (45% among films), against a bar of 15% and 90% for predicting no change", "least_change_taken_as_resolved": "57%"}, "Tauc gap": {"bar": "missed, with an error in a change of 23%, against a bar of 9% and 39% for predicting no change", "least_change_taken_as_resolved": "26%"}, "mean bond length": {"bar": "missed, with an error in a change of 2.7% among films, against a bar of 2% and 22% for predicting no change", "least_change_taken_as_resolved": "4%"}, "mean coordination number": {"bar": "missed, with an error in a change of 13% (15% among films), against a bar of 10% and 69% for predicting no change", "least_change_taken_as_resolved": "17%"}}}, "density_g_per_cm3": {"mean": 3.022, "standard_error": 0.035, "cells": 6}, "youngs_modulus_gpa": {"mean": 158.96, "standard_error": 4.297, "cells": 6}, "refractive_index": {"mean": 1.727, "standard_error": 0.01, "cells": 4}, "static_dielectric_constant": {"mean": 8.297, "standard_error": 0.286, "cells": 4}, "tauc_gap_ev": {"mean": 5.413, "standard_error": 0.085, "cells": 4}, "mean_coordination": {"mean": 4.376, "standard_error": 0.029, "cells": 6}, "mean_bond_length_angstrom": {"mean": 1.797, "standard_error": 0.003, "cells": 6}, "formation_energy_ev_per_atom": {"mean": -2.746, "standard_error": 0.004, "cells": 6}, "reuss_lower_bound_on_youngs_modulus_gpa": 145.575, "neighbours": {"Al": {"N": {"number": 0.903, "median_distance_angstrom": 1.89}, "O": {"number": 3.586, "median_distance_angstrom": 1.819}}, "N": {"Al": {"number": 2.333, "median_distance_angstrom": 1.89}, "Si": {"number": 1.181, "median_distance_angstrom": 1.706}}, "O": {"Al": {"number": 2.308, "median_distance_angstrom": 1.819}, "Si": {"number": 0.526, "median_distance_angstrom": 1.648}}, "Si": {"N": {"number": 1.441, "median_distance_angstrom": 1.706}, "O": {"number": 2.576, "median_distance_angstrom": 1.648}}}, "spectrum": {"note": "Near and below the gap it includes the defect states that so fast a quench leaves.", "photon_energy_ev": [4.4, 4.9, 5.4, 5.9, 6.4, 6.9, 7.4, 7.9, 8.4], "epsilon_2": [0.006, 0.011, 0.025, 0.114, 0.221, 0.412, 0.655, 0.995, 1.356]}, "notes_on_the_results": {"remarks": ["HSE06's highest filled and lowest empty levels at Γ, which may be a defect's, lie 5.24, 3.59, 4.61, 4.87 eV apart in the cells. It puts the six levels on each side of the gap 0.98 eV further apart, on average, than r²SCAN does.", "Tauc's line is fitted to the cells' mean r²SCAN spectrum of independent electrons, raised by that much, where α is 30,000 to 200,000 cm⁻¹. α first reaches 10,000 cm⁻¹ at 5.70 eV and 100,000 cm⁻¹ at 7.20 eV.", "The cells' own indices are 1.752, 1.735, 1.715, 1.705, and those cells' mean density is 3.039 g/cm³."]}, "run_times": ["melt and quench on the learned potential PET-MAD-S 1.6 (with VASP's single points, to correct its pressure), 6 runs (99 to 104 atoms): 5,700 to 6,397 s each on 4 vCPUs (AMD EPYC).", "r²SCAN+rVV10 relaxation in VASP, 6 runs (99 to 104 atoms): 204 to 661 s each on 16 vCPUs (AMD EPYC).", "r²SCAN response to a field in VASP, 4 runs (99 to 104 atoms): 556 to 803 s each on 16 vCPUs (AMD EPYC).", "r²SCAN+rVV10 force constants in VASP, 4 runs (99 to 104 atoms): 377 to 669 s each on 16 vCPUs (AMD EPYC).", "r²SCAN+rVV10 elastic constants in VASP, 6 runs (99 to 104 atoms): 585 to 986 s each on 16 vCPUs (AMD EPYC).", "HSE06 levels in VASP, 4 runs (99 to 104 atoms): 108 to 123 s each on 16 vCPUs (AMD EPYC).", "r²SCAN optical spectrum in VASP, 4 runs (99 to 104 atoms): 339 to 386 s each on 16 vCPUs (AMD EPYC, Intel Xeon)."]}